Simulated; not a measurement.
{"material": "amorphous SiO₂/largely crystalline HfO₂ with an oxide layer of 75% B and 25% Li", "family": "dipole layers between amorphous silica and largely crystalline hafnia", "design": {"dopant": "Li", "codopant": "B", "share": 75}, "added_cations_1e14_per_cm2": {"B": 5.44, "Li": 1.81}, "method": "Learned potentials made this structure. NEP89 quenched the two films, and PET-MAD relaxed them, and then, with every mass set to 25 u, melted the middle of the stack at 5000 K, held it at 3200 K for 4.5 ps, cooled it to 1400 K in 9 ps and then to 100 K, and relaxed it. r²SCAN at 500 eV (PAW, Γ point, dipole correction) then relaxed it for up to 12 steps, towards 0.12 eV/Å. Atoms tagged 0 stayed where the potentials put them, and those tagged 2 moved as one body. The undoped stacks' and crystalline oxides' values were calculated beforehand in the DFT code, with the same PAW files. A threshold shift is the vacuum step of a blank, which is the same stack with a layer of HfO₂, less this stack's.", "check_against_measurements": "This method missed its check: for six elements, differences between mean shifts were 0.32 V off, where 0.25 was allowed and predicting no change gives 0.44. That supports a large change's direction, and not its size. The other quantities are unchecked. No measured shift was compared for B. No measured shift was compared for Li.", "limits": "There is no silicon channel, gate metal or fixed charge, and the layer was put at the interface by hand. The potentials have no explicit long-range electrostatics. PET-MAD's energies favour large dipoles more than r²SCAN's do, so it probably exaggerates differences between layers. The slab's free faces can set its gap. The melt's height is fixed by an assumed volume for each oxide, which the added thickness mostly repeats.", "note": "This is one small glass. Its step scatters from glass to glass by 0.6 to 1.2 V, depending on the layer, so only the mean of many is a prediction. A state's shares are as the DFT code divides it among the atoms, and another division would give other shares.", "zero_of_the_shifts": "The blank only adds HfO₂ to HfO₂, which should shift nothing, yet its vacuum step lies 0.26 ± 0.05 V from that of the stack with no layer, for an unknown cause. So the zero of these shifts is unsure by about that much, and those from the blank were mostly more negative than the measured ones.", "threshold_shift_of_all_cells_V": {"mean": -0.619, "standard_error": 0.096, "cells": 128, "mean_from_the_stack_with_no_layer": -0.355}, "r2SCAN": {"vacuum_step_hafnia_less_silica_eV": -1.864, "slab_gap_eV": 2.84, "highest_filled_state_shares": {"O": 0.93, "Si": 0.05, "Hf": 0.0, "B": 0.0, "Li": 0.02}, "lowest_empty_state_shares": {"O": 0.36, "Si": 0.0, "Hf": 0.62, "B": 0.01, "Li": 0.0}, "threshold_shift_V": 0.344, "largest_force_left_eV_per_angstrom": 0.08, "dopants": {"B": {"effective_coordination_number": 2.97, "oxygen_bond_angstrom": 1.369, "share_of_its_oxygens_on_Si": 0.33, "share_of_its_oxygens_on_Hf": 0.47}, "Li": {"effective_coordination_number": 1.62, "oxygen_bond_angstrom": 1.814, "share_of_its_oxygens_on_Si": 1.0, "share_of_its_oxygens_on_Hf": 0.0}}, "Si_O_Si_bridges": 43, "oxygens_on_one_Si": 10, "O_O_bonds": 0}, "structure_from_the_learned_potentials": {"cell_angstrom": [10.5, 10.5, 29.0], "elements": "O Si O Si O O O Si O O Si Si O O Si Si O Si O Si O O O O O O Si O O Si Si O Si O O O O O O O O O Si O Si Si Si Si O O O O O O O O Si Si O O O O Si Si O O Si O O O O Si O O Hf O Hf O O O O O O O Hf Hf O Hf O O O O O O O O O O O Hf O Hf O O O Hf Hf O Hf O Hf O O O O Hf O O O O O Hf Hf Hf O Hf O Hf O O O O O Hf Hf O Hf Hf Hf O Hf O Hf O O O B O O O O B B B O O Li B O Li B O", "tags": "100110101110011100010110001110011100100000011001011110001000101100111110121121111111111222122111222222212111222122212121222111112221211222211122111111111111111111", "positions_angstrom": [[7.397, 10.135, 10.94], [8.084, 5.656, 6.853], [2.458, 1.23, 8.05], [2.166, 0.698, 12.052], [4.027, 6.124, 10.185], [4.621, 7.228, 5.758], [2.452, 3.112, 10.079], [8.967, 0.831, 7.438], [3.798, 7.319, 12.47], [6.132, 6.315, 12.388], [2.898, 3.424, 11.601], [7.81, 8.662, 7.055], [7.625, 8.585, 8.688], [8.22, 6.441, 10.798], [3.007, 6.351, 11.462], [6.648, 9.206, 9.847], [8.011, 5.58, 8.482], [2.859, 3.557, 6.02], [8.404, 7.239, 6.526], [8.68, 10.007, 11.931], [5.014, 1.647, 7.496], [8.541, 9.144, 13.254], [2.178, 2.302, 12.507], [6.356, 9.006, 6.423], [0.539, 3.223, 8.218], [4.599, 8.04, 8.222], [5.957, 2.86, 11.408], [9.57, 4.232, 10.331], [5.806, 8.73, 13.413], [5.016, 5.669, 6.172], [3.93, 6.607, 8.648], [5.621, 8.312, 10.736], [1.198, 7.383, 9.453], [2.499, 4.93, 12.042], [9.648, 1.973, 6.489], [4.716, 5.544, 7.75], [1.014, 0.735, 10.822], [10.43, 6.488, 9.206], [6.643, 5.344, 6.088], [5.637, 10.237, 9.012], [2.336, 6.854, 8.406], [2.965, 3.714, 7.632], [6.07, 1.26, 8.643], [7.011, 4.066, 11.444], [5.358, 7.725, 12.279], [10.417, 3.417, 6.699], [4.815, 8.59, 6.692], [1.197, 0.245, 14.977], [9.85, 0.458, 8.732], [9.77, 9.378, 10.964], [10.128, 0.65, 14.938], [3.487, 0.119, 11.464], [1.728, 7.182, 10.966], [3.967, 4.629, 5.426], [7.546, 1.38, 7.996], [0.984, 8.976, 9.297], [9.05, 1.401, 14.014], [3.644, 0.997, 6.907], [3.87, 9.921, 6.477], [9.304, 4.615, 6.468], [4.493, 3.386, 11.741], [1.226, 3.705, 5.717], [9.133, 5.593, 9.704], [7.457, 5.556, 11.907], [8.76, 9.914, 6.65], [3.258, 1.998, 5.661], [0.172, 10.199, 9.912], [6.389, 1.821, 12.576], [5.982, 2.179, 9.948], [9.151, 1.026, 12.414], [1.66, 10.464, 13.458], [2.073, 2.758, 8.584], [9.327, 3.002, 14.016], [3.248, 9.115, 21.753], [8.518, 3.748, 18.149], [10.273, 8.007, 18.021], [1.496, 8.001, 22.038], [1.608, 7.801, 19.832], [9.038, 0.359, 18.854], [1.489, 9.592, 16.093], [8.453, 5.414, 13.16], [5.019, 5.136, 19.781], [4.882, 2.202, 19.774], [2.968, 2.263, 17.68], [1.418, 3.799, 18.35], [3.26, 6.338, 19.428], [3.452, 9.933, 18.704], [10.247, 0.088, 23.141], [8.495, 4.186, 23.567], [4.994, 4.185, 23.574], [9.332, 5.087, 15.263], [8.498, 1.38, 23.516], [1.498, 9.44, 23.565], [4.975, 7.71, 19.818], [3.275, 4.74, 17.946], [8.536, 5.324, 19.577], [10.246, 9.116, 21.752], [8.495, 9.438, 23.567], [4.996, 6.628, 23.517], [3.248, 5.335, 23.143], [10.243, 1.338, 21.556], [3.248, 0.085, 23.144], [1.493, 6.63, 23.51], [8.295, 2.706, 19.902], [1.492, 1.381, 23.514], [3.012, 1.175, 19.518], [10.246, 6.447, 19.418], [6.691, 4.872, 17.909], [6.746, 0.086, 23.143], [3.249, 3.866, 21.752], [8.495, 2.75, 22.041], [6.512, 9.981, 18.755], [6.742, 3.867, 21.754], [3.248, 1.339, 21.561], [4.997, 9.436, 23.57], [7.325, 8.731, 14.739], [6.741, 6.589, 21.561], [1.986, 1.576, 15.621], [6.744, 9.117, 21.751], [1.494, 5.296, 19.707], [10.246, 6.588, 21.557], [8.495, 8.001, 22.041], [6.745, 5.335, 23.145], [1.639, 8.921, 17.989], [3.276, 7.588, 17.745], [8.381, 9.0, 18.145], [6.741, 7.61, 17.846], [5.042, 8.763, 17.992], [1.499, 4.188, 23.567], [3.248, 6.589, 21.56], [5.0, 1.379, 23.519], [7.824, 6.876, 14.942], [8.498, 6.627, 23.511], [5.07, 3.768, 18.336], [6.783, 6.332, 19.441], [10.247, 3.864, 21.752], [4.996, 7.999, 22.042], [1.498, 2.75, 22.04], [10.247, 5.336, 23.14], [8.712, 3.085, 16.276], [6.971, 1.286, 19.442], [8.453, 7.784, 19.903], [4.995, 2.748, 22.044], [6.745, 1.341, 21.559], [0.992, 0.271, 18.828], [10.337, 2.301, 18.262], [9.148, 3.726, 15.192], [1.757, 2.665, 19.949], [10.302, 4.906, 17.914], [8.333, 9.416, 16.306], [5.515, 9.468, 15.991], [10.282, 1.004, 18.681], [6.351, 1.21, 13.769], [3.009, 1.527, 16.49], [4.112, 0.751, 16.413], [6.606, 2.398, 17.886], [4.008, 9.669, 10.089], [4.97, 0.138, 15.534], [5.199, 0.809, 14.374], [9.756, 2.899, 11.451], [8.532, 5.842, 14.439], [7.526, 0.942, 14.459]]}, "structure_after_r2SCAN": {"cell_angstrom": [10.5, 10.5, 29.0], "elements": "O Si O Si O O O Si O O Si Si O O Si Si O Si O Si O O O O O O Si O O Si Si O Si O O O O O O O O O Si O Si Si Si Si O O O O O O O O Si Si O O O O Si Si O O Si O O O O Si O O Hf O Hf O O O O O O O Hf Hf O Hf O O O O O O O O O O O Hf O Hf O O O Hf Hf O Hf O Hf O O O O Hf O O O O O Hf Hf Hf O Hf O Hf O O O O O Hf Hf O Hf Hf Hf O Hf O Hf O O O B O O O O B B B O O Li B O Li B O", "tags": "100110101110011100010110001110011100100000011001011110001000101100111110121121111111111222122111222222212111222122212121222111112221211222211122111111111111111111", "positions_angstrom": [[7.378, 10.096, 10.94], [8.084, 5.656, 6.853], [2.458, 1.23, 8.05], [2.121, 0.713, 12.079], [4.022, 6.118, 10.186], [4.621, 7.228, 5.758], [2.449, 3.099, 10.081], [8.967, 0.831, 7.438], [3.786, 7.308, 12.482], [6.144, 6.386, 12.391], [2.88, 3.43, 11.598], [7.81, 8.662, 7.055], [7.625, 8.585, 8.688], [8.24, 6.436, 10.823], [2.999, 6.354, 11.455], [6.629, 9.191, 9.832], [8.011, 5.58, 8.482], [2.859, 3.557, 6.02], [8.404, 7.239, 6.526], [8.655, 9.958, 11.93], [5.014, 1.647, 7.496], [8.499, 9.086, 13.251], [2.167, 2.318, 12.517], [6.356, 9.006, 6.423], [0.539, 3.223, 8.218], [4.599, 8.04, 8.222], [5.942, 2.885, 11.407], [9.549, 4.228, 10.331], [5.729, 8.847, 13.352], [5.016, 5.669, 6.172], [3.93, 6.607, 8.648], [5.572, 8.32, 10.71], [1.198, 7.384, 9.446], [2.487, 4.937, 12.042], [9.648, 1.973, 6.489], [4.716, 5.544, 7.75], [0.98, 0.737, 10.844], [10.43, 6.488, 9.206], [6.643, 5.344, 6.088], [5.637, 10.237, 9.012], [2.336, 6.854, 8.406], [2.965, 3.714, 7.632], [6.07, 1.26, 8.643], [7.003, 4.084, 11.532], [5.328, 7.767, 12.263], [10.417, 3.417, 6.699], [4.815, 8.59, 6.692], [1.069, 0.338, 14.989], [9.85, 0.458, 8.732], [9.766, 9.368, 10.968], [9.996, 0.723, 14.92], [3.443, 0.107, 11.523], [1.729, 7.191, 10.959], [3.967, 4.629, 5.426], [7.546, 1.38, 7.996], [0.984, 8.976, 9.297], [8.849, 1.351, 14.003], [3.644, 0.997, 6.907], [3.87, 9.921, 6.477], [9.304, 4.615, 6.468], [4.477, 3.415, 11.719], [1.226, 3.705, 5.717], [9.131, 5.594, 9.705], [7.47, 5.592, 11.952], [8.76, 9.914, 6.65], [3.258, 1.998, 5.661], [0.165, 10.196, 9.913], [6.308, 1.811, 12.57], [6.01, 2.197, 9.95], [9.054, 1.004, 12.416], [1.568, 10.524, 13.491], [2.073, 2.758, 8.584], [8.833, 2.97, 14.081], [3.061, 9.287, 21.774], [8.347, 3.898, 18.129], [10.101, 8.175, 18.077], [1.309, 8.173, 22.059], [1.434, 7.975, 19.876], [8.872, 0.532, 18.849], [1.331, 9.715, 16.137], [8.398, 5.51, 13.272], [4.825, 5.314, 19.81], [4.693, 2.407, 19.834], [2.829, 2.412, 17.68], [1.244, 3.973, 18.36], [3.074, 6.516, 19.452], [3.286, 10.106, 18.759], [10.059, 0.26, 23.162], [8.308, 4.357, 23.588], [4.807, 4.357, 23.596], [8.504, 4.915, 15.524], [8.311, 1.552, 23.537], [1.311, 9.611, 23.586], [4.791, 7.889, 19.841], [3.086, 4.924, 17.974], [8.361, 5.492, 19.596], [10.058, 9.287, 21.773], [8.308, 9.609, 23.588], [4.808, 6.8, 23.539], [3.06, 5.507, 23.164], [10.056, 1.51, 21.578], [3.061, 0.256, 23.165], [1.306, 6.801, 23.531], [8.087, 2.89, 19.886], [1.305, 1.553, 23.535], [2.83, 1.35, 19.544], [10.051, 6.61, 19.438], [6.511, 5.007, 17.955], [6.559, 0.258, 23.164], [3.061, 4.037, 21.773], [8.307, 2.922, 22.062], [6.337, 10.15, 18.758], [6.555, 4.038, 21.775], [3.061, 1.51, 21.582], [4.809, 9.608, 23.592], [7.201, 8.842, 14.726], [6.554, 6.761, 21.582], [1.828, 1.681, 15.64], [6.556, 9.289, 21.772], [1.294, 5.474, 19.712], [10.058, 6.76, 21.578], [8.308, 8.173, 22.062], [6.557, 5.506, 23.166], [1.464, 9.09, 18.036], [3.092, 7.765, 17.782], [8.2, 9.167, 18.168], [6.55, 7.766, 17.883], [4.865, 8.934, 18.005], [1.312, 4.359, 23.588], [3.06, 6.76, 21.581], [4.812, 1.551, 23.541], [7.506, 6.947, 14.973], [8.31, 6.798, 23.532], [4.865, 3.939, 18.364], [6.599, 6.487, 19.463], [10.06, 4.035, 21.773], [4.809, 8.17, 22.063], [1.31, 2.922, 22.061], [10.06, 5.507, 23.161], [8.501, 2.815, 16.418], [6.762, 1.463, 19.447], [8.264, 7.951, 19.928], [4.808, 2.92, 22.065], [6.557, 1.512, 21.581], [0.829, 0.449, 18.86], [10.192, 2.483, 18.332], [8.631, 3.557, 15.319], [1.604, 2.861, 19.968], [10.112, 5.06, 17.898], [8.229, 9.46, 16.314], [5.38, 9.575, 15.974], [10.113, 1.179, 18.714], [6.182, 1.169, 13.733], [2.852, 1.636, 16.51], [3.925, 0.807, 16.436], [6.324, 2.524, 17.899], [4.005, 9.712, 10.129], [4.798, 0.235, 15.543], [5.017, 0.932, 14.391], [9.55, 2.839, 11.368], [8.132, 5.831, 14.561], [7.347, 0.744, 14.394]]}, "run_times": ["melt and quench of 2 cells with the learned potential PET-MAD, 64 runs (162 atoms): 2,270 to 5,914 s each on 4 vCPUs (AMD EPYC, Intel Xeon).", "r²SCAN relaxation, 128 runs (162 atoms): 100 to 643 s each on 16 vCPUs (AMD EPYC, Intel Xeon).", "HSE06 single point, 4 runs (162 atoms): 391 to 588 s each on 16 vCPUs (AMD EPYC)."]}